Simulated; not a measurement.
{"formula": "CrNiPdPt", "space_group": "I-4m2", "property": "plasma frequency and Fermi velocity", "method": {"name": "r²SCAN", "program": "The DFT code and BoltzTraP2 26.3.1", "known_error": "In our tests on 28 metals, its plasma frequencies missed the measured ones by 13% in the median and were mostly too high, most of all in the magnets Fe and FeSn, at 1.7 and 2.6 times the measured."}, "notes": ["BoltzTraP2 interpolated the bands from 2110 irreducible k-points. The sums over the Fermi surface are at 300 K, without spin–orbit coupling. The plasma frequency is Drude's, unscreened. All electrons are taken to have one mean free path λ, which isn't calculated. Correlations that make electrons heavier are left out.", "These are the figures of the magnetic order that is given, and can change much with that order.", "The remaining notes are on the crystal's structure and ground state.", "r²SCAN puts the magnetic metals Cr, Fe and Co too low in energy beside many of their compounds, so one that has been made can seem unstable, most of all where that element is among its competing phases.", "r²SCAN can give a metal moments that are too large, or that the real one lacks, and can choose the wrong order."], "structure": {"cell": {"a": 3.849, "c": 7.368}, "sites": [["Cr", "2a", 0, 0, 0], ["Ni", "2b", 0, 0, 0.5], ["Pd", "2c", 0, 0.5, 0.25], ["Pt", "2d", 0, 0.5, 0.75]], "relaxed_in": "r²SCAN", "starting_structure": "a calculated one from the Alexandria database"}, "values": {"plasma_frequency_eV": 4.18, "rms_fermi_velocity_1e5_m_per_s": 3.22, "resistivity_times_mean_free_path_1e-16_ohm_m2": 9.9, "lowest_plasma_frequency_eV": 2.81, "highest_plasma_frequency_eV": 4.72, "resistivity_times_mean_free_path_along_best_axis_1e-16_ohm_m2": 8.11, "resistivity_times_mean_free_path_along_worst_axis_1e-16_ohm_m2": 17.7}, "ground_state": {"method": "r²SCAN", "program": "dft", "energy_above_hull_meV_per_atom": 60, "magnetic_order": "antiferromagnetic"}, "notes_on_the_results": {"notes": ["The plasma frequency is 4.72 eV in the ab plane and 2.81 along c, with a root mean square of 4.18. On their own k-mesh, these sums have 0.88 states per eV and atom at the Fermi level.", "The resistivity times λ is 8.11 × 10⁻¹⁶ Ω m² in the ab plane and 17.7 along c, with a harmonic mean of 9.90."]}, "run_times": {"this_property": ["r²SCAN single point with band energies, 11 runs (8 atoms, 810 k-points, spin-polarised): from 31 s (bands at 124 k-points) to 63 s (bands at 527 k-points) on 16 vCPUs (AMD EPYC), summing to 8.8 min.", "BoltzTraP2, band interpolation and Boltzmann transport, 4 runs (8 atoms, 18 bands): from 7 s (124 irreducible k-points) to 49 s (2,110 irreducible k-points) on 4 vCPUs (AMD EPYC), summing to 81 s.", "Together these used 2.4 vCPU-hours."]}}